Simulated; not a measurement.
{"material": "amorphous SiO₂/largely crystalline HfO₂ with an oxide layer of 50% B and 50% Lu", "family": "dipole layers between amorphous silica and largely crystalline hafnia", "design": {"dopant": "B", "codopant": "Lu", "share": 50}, "added_cations_1e14_per_cm2": {"B": 3.63, "Lu": 3.63}, "method": "Learned potentials made this structure. NEP89 quenched the two films, and PET-MAD relaxed them, and then, with every mass set to 25 u, melted the middle of the stack at 5000 K, held it at 3200 K for 4.5 ps, cooled it to 1400 K in 9 ps and then to 100 K, and relaxed it. r²SCAN at 500 eV (PAW, Γ point, dipole correction) then relaxed it for up to 12 steps, towards 0.12 eV/Å. Atoms tagged 0 stayed where the potentials put them, and those tagged 2 moved as one body. The undoped stacks' and crystalline oxides' values were calculated beforehand in the DFT code, with the same PAW files. A threshold shift is the vacuum step of a blank, which is the same stack with a layer of HfO₂, less this stack's.", "check_against_measurements": "This method missed its check: for six elements, differences between mean shifts were 0.32 V off, where 0.25 was allowed and predicting no change gives 0.44. That supports a large change's direction, and not its size. The other quantities are unchecked. No measured shift was compared for B. No measured shift was compared for Lu.", "limits": "There is no silicon channel, gate metal or fixed charge, and the layer was put at the interface by hand. The potentials have no explicit long-range electrostatics. PET-MAD's energies favour large dipoles more than r²SCAN's do, so it probably exaggerates differences between layers. The slab's free faces can set its gap. The melt's height is fixed by an assumed volume for each oxide, which the added thickness mostly repeats.", "note": "This is one small glass. Its step scatters from glass to glass by 0.6 to 1.2 V, depending on the layer, so only the mean of many is a prediction. A state's shares are as the DFT code divides it among the atoms, and another division would give other shares.", "zero_of_the_shifts": "The blank only adds HfO₂ to HfO₂, which should shift nothing, yet its vacuum step lies 0.26 ± 0.05 V from that of the stack with no layer, for an unknown cause. So the zero of these shifts is unsure by about that much, and those from the blank were mostly more negative than the measured ones. This layer's mean shift is negative from the blank and positive from the stack with no layer, so the calculation doesn't show which way it moves a threshold.", "threshold_shift_of_all_cells_V": {"mean": -0.141, "standard_error": 0.079, "cells": 125, "mean_from_the_stack_with_no_layer": 0.133}, "r2SCAN": {"vacuum_step_hafnia_less_silica_eV": -1.63, "slab_gap_eV": 3.683, "highest_filled_state_shares": {"O": 0.88, "Si": 0.01, "Hf": 0.0, "Lu": 0.1, "B": 0.01}, "lowest_empty_state_shares": {"O": 0.39, "Si": 0.0, "Hf": 0.61, "Lu": 0.0, "B": 0.0}, "threshold_shift_V": 0.68, "largest_force_left_eV_per_angstrom": 0.059, "dopants": {"B": {"effective_coordination_number": 3.21, "oxygen_bond_angstrom": 1.399, "share_of_its_oxygens_on_Si": 0.5, "share_of_its_oxygens_on_Hf": 0.42}, "Lu": {"effective_coordination_number": 4.8, "oxygen_bond_angstrom": 2.191, "share_of_its_oxygens_on_Si": 0.63, "share_of_its_oxygens_on_Hf": 0.42}}, "Si_O_Si_bridges": 39, "oxygens_on_one_Si": 19, "O_O_bonds": 0}, "structure_from_the_learned_potentials": {"cell_angstrom": [10.5, 10.5, 29.0], "elements": "O O O O Si O O Si O O O Si O O Si O O Si O O O O O O O O O O Si O Si O Si O O Si O Si O O O O Si O Si O O Si O O Si Si Si O O Si O O O O O Si Si O Si Si O Si Si Si O O O O O O O O O O Hf Hf Hf Hf Hf O Hf O O Hf Hf O O O O O O O O Hf O O O Hf Hf O Hf O O Hf Hf O Hf O O Hf O O O O O O Hf O O Hf Hf Hf O O Hf Hf Hf O Hf O O O O O O O O O Lu O B O B O O Lu O O Lu B O Lu O O O O O B", "tags": "01000010101100001000110010110110011101110110101010101000111111100011011021212121222121112212122222112212122111122221211112211211211122221111122111111111111111111111", "positions_angstrom": [[1.927, 1.31, 7.713], [6.159, 8.534, 11.39], [3.949, 4.829, 5.941], [0.362, 1.265, 5.592], [1.901, 1.433, 6.08], [4.692, 8.739, 5.457], [7.106, 6.444, 12.832], [2.369, 4.428, 6.071], [0.631, 0.231, 10.017], [0.579, 6.617, 7.515], [0.406, 9.095, 12.06], [3.53, 6.697, 13.534], [9.398, 4.539, 7.292], [5.057, 4.369, 8.142], [8.849, 8.543, 6.137], [2.846, 0.21, 5.565], [9.599, 0.488, 16.517], [0.757, 1.27, 8.829], [10.086, 7.746, 5.416], [2.122, 8.178, 5.936], [8.258, 9.161, 12.689], [5.554, 8.392, 16.474], [7.41, 8.107, 5.504], [7.438, 3.297, 8.518], [3.82, 4.102, 10.415], [5.612, 6.641, 6.751], [4.635, 7.898, 9.488], [2.644, 9.432, 10.692], [5.364, 5.053, 6.711], [9.283, 3.72, 11.285], [3.008, 3.039, 11.307], [6.166, 9.104, 7.575], [8.04, 3.655, 7.041], [1.541, 3.685, 11.61], [0.316, 5.139, 9.651], [9.181, 8.009, 9.295], [9.86, 1.13, 8.024], [7.926, 0.602, 16.587], [2.927, 1.632, 10.455], [0.396, 2.656, 9.551], [2.357, 2.89, 5.518], [8.39, 9.247, 10.019], [4.058, 8.018, 15.902], [6.804, 4.389, 6.23], [0.263, 3.842, 10.619], [1.598, 4.3, 7.527], [4.234, 0.338, 12.274], [5.981, 8.136, 6.268], [7.205, 0.628, 11.248], [1.528, 5.65, 5.317], [3.668, 0.204, 10.76], [9.491, 1.085, 6.437], [5.282, 4.417, 9.785], [8.904, 10.156, 5.985], [3.611, 9.394, 7.763], [0.962, 7.053, 5.998], [3.82, 5.225, 14.141], [8.608, 6.659, 9.891], [9.71, 7.63, 14.029], [0.298, 8.22, 9.622], [5.772, 5.919, 10.337], [7.452, 9.562, 11.307], [5.15, 7.341, 10.912], [8.875, 8.168, 7.711], [4.966, 9.235, 8.654], [0.256, 5.11, 8.03], [3.985, 6.952, 11.975], [9.808, 9.033, 13.222], [3.306, 9.262, 6.164], [1.018, 9.283, 10.592], [4.892, 10.488, 9.693], [8.444, 2.309, 6.217], [2.708, 6.576, 23.621], [0.045, 3.094, 18.683], [2.704, 1.327, 23.624], [6.162, 0.033, 20.031], [6.206, 9.017, 23.68], [5.081, 3.086, 15.902], [4.453, 1.367, 21.67], [0.551, 6.115, 17.508], [9.706, 5.205, 22.15], [4.456, 2.62, 23.254], [0.957, 7.869, 23.252], [0.851, 6.606, 19.461], [7.955, 7.87, 23.252], [7.523, 5.927, 15.509], [2.723, 9.683, 18.174], [8.354, 5.014, 18.074], [7.955, 1.369, 21.669], [0.956, 2.619, 23.253], [1.149, 1.758, 19.556], [2.706, 9.017, 23.683], [8.07, 1.961, 17.69], [0.957, 4.091, 21.864], [0.952, 1.368, 21.668], [2.706, 3.768, 23.682], [9.704, 6.574, 23.622], [7.953, 6.619, 21.667], [6.591, 1.258, 15.887], [10.344, 4.233, 17.096], [6.204, 6.576, 23.622], [9.706, 3.765, 23.675], [8.553, 3.783, 15.879], [2.708, 10.455, 22.155], [7.719, 1.24, 19.512], [6.206, 1.327, 23.624], [6.206, 5.206, 22.151], [9.924, 5.471, 15.28], [9.834, 5.457, 20.122], [8.031, 6.3, 19.518], [4.42, 1.614, 19.604], [7.955, 9.342, 21.864], [6.206, 10.456, 22.154], [9.706, 9.014, 23.675], [6.206, 3.767, 23.679], [10.008, 9.529, 18.268], [4.454, 6.617, 21.665], [8.092, 9.682, 15.509], [9.295, 7.86, 19.125], [2.671, 5.754, 19.875], [6.229, 5.274, 20.089], [4.456, 4.09, 21.864], [4.455, 7.868, 23.252], [9.648, 0.372, 19.884], [3.728, 2.64, 12.712], [7.956, 2.62, 23.252], [5.817, 9.182, 18.317], [0.61, 7.07, 15.416], [4.456, 9.34, 21.865], [4.03, 8.208, 18.83], [3.595, 4.649, 16.063], [4.607, 6.25, 19.328], [9.707, 10.455, 22.152], [0.96, 9.342, 21.865], [2.706, 5.205, 22.152], [7.955, 4.092, 21.863], [1.217, 8.504, 18.886], [2.778, 0.21, 20.064], [6.162, 2.581, 19.261], [4.935, 1.29, 14.268], [4.842, 5.028, 17.73], [9.706, 1.323, 23.625], [0.955, 6.616, 21.667], [4.473, 0.309, 18.035], [7.949, 2.269, 10.228], [10.185, 10.145, 14.319], [9.576, 9.867, 15.564], [1.997, 7.094, 13.946], [5.507, 1.908, 15.338], [7.693, 10.113, 18.007], [3.276, 6.659, 16.378], [7.764, 5.41, 11.28], [4.541, 7.768, 14.334], [1.129, 0.425, 18.056], [7.134, 7.688, 14.419], [4.3, 1.446, 13.086], [6.376, 3.605, 10.7], [6.79, 3.758, 17.371], [2.86, 2.74, 19.338], [1.755, 4.033, 16.332], [10.281, 8.731, 16.338], [6.431, 7.509, 19.082], [2.968, 9.16, 16.239], [8.565, 5.097, 15.455]]}, "structure_after_r2SCAN": {"cell_angstrom": [10.5, 10.5, 29.0], "elements": "O O O O Si O O Si O O O Si O O Si O O Si O O O O O O O O O O Si O Si O Si O O Si O Si O O O O Si O Si O O Si O O Si Si Si O O Si O O O O O Si Si O Si Si O Si Si Si O O O O O O O O O O Hf Hf Hf Hf Hf O Hf O O Hf Hf O O O O O O O O Hf O O O Hf Hf O Hf O O Hf Hf O Hf O O Hf O O O O O O Hf O O Hf Hf Hf O O Hf Hf Hf O Hf O O O O O O O O O Lu O B O B O O Lu O O Lu B O Lu O O O O O B", "tags": "01000010101100001000110010110110011101110110101010101000111111100011011021212121222121112212122222112212122111122221211112211211211122221111122111111111111111111111", "positions_angstrom": [[1.927, 1.31, 7.713], [6.421, 8.53, 11.242], [3.949, 4.829, 5.941], [0.362, 1.265, 5.592], [1.901, 1.433, 6.08], [4.692, 8.739, 5.457], [7.333, 6.481, 12.818], [2.369, 4.428, 6.071], [0.757, 0.268, 10.053], [0.579, 6.617, 7.515], [0.588, 8.86, 11.9], [3.99, 6.756, 13.542], [9.398, 4.539, 7.292], [5.057, 4.369, 8.142], [8.849, 8.543, 6.137], [2.846, 0.21, 5.565], [10.249, 0.716, 16.264], [0.757, 1.27, 8.829], [10.086, 7.746, 5.416], [2.122, 8.178, 5.936], [8.515, 9.189, 12.646], [6.235, 8.531, 16.301], [7.41, 8.107, 5.504], [7.438, 3.297, 8.518], [3.954, 4.182, 10.471], [5.612, 6.641, 6.751], [4.675, 7.9, 9.493], [2.809, 9.5, 10.704], [5.364, 5.053, 6.711], [9.397, 3.75, 11.328], [3.166, 3.085, 11.348], [6.166, 9.104, 7.575], [8.04, 3.655, 7.041], [1.665, 3.682, 11.601], [0.392, 5.122, 9.648], [9.369, 8.073, 9.249], [9.86, 1.13, 8.024], [8.572, 0.797, 16.412], [3.097, 1.691, 10.485], [0.37, 2.639, 9.576], [2.357, 2.89, 5.518], [8.662, 9.345, 9.998], [4.705, 8.132, 15.832], [6.804, 4.389, 6.23], [0.368, 3.843, 10.638], [1.598, 4.3, 7.527], [4.47, 0.412, 12.281], [5.981, 8.136, 6.268], [7.36, 0.636, 11.254], [1.528, 5.65, 5.317], [3.836, 0.268, 10.79], [9.491, 1.085, 6.437], [5.402, 4.426, 9.772], [8.904, 10.156, 5.985], [3.611, 9.394, 7.763], [0.962, 7.053, 5.998], [4.313, 5.301, 14.155], [8.838, 6.747, 9.934], [9.986, 7.707, 14.048], [0.507, 8.324, 9.404], [5.978, 5.946, 10.222], [7.681, 9.583, 11.262], [5.368, 7.358, 10.837], [8.875, 8.168, 7.711], [4.966, 9.235, 8.654], [0.256, 5.11, 8.03], [4.276, 6.966, 11.959], [10.088, 9.039, 13.12], [3.306, 9.262, 6.164], [1.208, 9.287, 10.49], [4.996, 10.509, 9.665], [8.444, 2.309, 6.217], [3.483, 6.793, 23.466], [0.664, 3.226, 18.621], [3.479, 1.543, 23.469], [6.92, 0.216, 19.875], [6.981, 9.233, 23.525], [5.666, 3.194, 15.827], [5.228, 1.583, 21.515], [1.174, 6.281, 17.34], [10.481, 5.422, 21.995], [5.231, 2.836, 23.099], [1.732, 8.085, 23.097], [1.604, 6.793, 19.288], [8.73, 8.086, 23.096], [8.044, 5.861, 15.439], [3.46, 9.881, 18.057], [9.078, 5.158, 17.929], [8.73, 1.586, 21.514], [1.731, 2.835, 23.098], [1.879, 1.94, 19.401], [3.482, 9.233, 23.528], [8.712, 2.131, 17.521], [1.732, 4.307, 21.709], [1.727, 1.584, 21.513], [3.481, 3.984, 23.526], [10.48, 6.79, 23.467], [8.728, 6.835, 21.512], [7.207, 1.41, 15.703], [10.942, 4.332, 17.0], [6.979, 6.792, 23.467], [10.481, 3.981, 23.52], [9.194, 3.79, 15.737], [3.483, 10.672, 22.0], [8.467, 1.44, 19.359], [6.981, 1.543, 23.469], [6.981, 5.422, 21.996], [10.473, 5.535, 15.165], [10.598, 5.652, 19.963], [8.788, 6.489, 19.356], [5.168, 1.812, 19.444], [8.73, 9.558, 21.709], [6.981, 10.672, 21.999], [10.482, 9.23, 23.52], [6.982, 3.984, 23.524], [10.729, 9.73, 18.111], [5.229, 6.833, 21.51], [8.683, 9.848, 15.419], [10.044, 8.056, 18.984], [3.423, 5.964, 19.719], [6.995, 5.505, 19.946], [5.231, 4.306, 21.71], [5.23, 8.084, 23.097], [10.403, 0.557, 19.74], [3.924, 2.695, 12.742], [8.731, 2.836, 23.098], [6.565, 9.375, 18.138], [1.029, 7.193, 15.354], [5.231, 9.556, 21.71], [4.801, 8.444, 18.739], [4.207, 4.748, 16.071], [5.364, 6.455, 19.17], [10.482, 10.671, 21.997], [1.735, 9.558, 21.71], [3.481, 5.421, 21.997], [8.73, 4.308, 21.708], [1.948, 8.686, 18.711], [3.533, 0.413, 19.918], [6.906, 2.779, 19.167], [5.424, 1.444, 14.155], [5.551, 5.11, 17.68], [10.481, 1.539, 23.47], [1.73, 6.832, 21.512], [5.22, 0.505, 17.877], [8.068, 2.296, 10.226], [10.669, 10.195, 14.074], [10.154, 10.046, 15.39], [2.477, 7.169, 14.012], [6.068, 2.03, 15.211], [8.442, 10.307, 17.876], [4.051, 6.772, 16.438], [7.92, 5.447, 11.242], [5.04, 7.843, 14.248], [1.852, 0.616, 17.896], [7.617, 7.698, 14.403], [4.606, 1.54, 13.067], [6.476, 3.62, 10.727], [7.437, 3.939, 17.212], [3.591, 2.913, 19.148], [2.377, 4.125, 16.354], [10.892, 8.942, 16.191], [7.2, 7.666, 18.804], [3.656, 9.304, 16.153], [9.145, 5.099, 15.33]]}, "run_times": ["melt and quench of 2 cells with the learned potential PET-MAD, 64 runs (164 atoms): 3,859 to 5,714 s each on 4 vCPUs (AMD EPYC, Intel Xeon).", "r²SCAN relaxation, 127 runs (164 atoms): 118 to 786 s each on 16 vCPUs (AMD EPYC, Intel Xeon).", "HSE06 single point, 4 runs (164 atoms): 453 to 815 s each on 16 vCPUs (AMD EPYC, Intel Xeon)."]}